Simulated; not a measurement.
{"formula": "Sr2CrSnO6", "space_group": "C2/m", "property": "lattice thermal conductivity", "of": {"temperature_K": 300}, "method": {"name": "harmonic phonons by finite displacements in r²SCAN+U", "program": "Our DFT code for the forces and phonopy 4.13 for the interpolation, with our own scripts for the force constants and sums", "known_error": "In our tests of r²SCAN, 11 of 136 crystals with a measured structure had an imaginary mode, and in 7 crystals whose lowest mode was at 20i to 73i cm⁻¹, VASP's lay within 9 cm⁻¹ of it."}, "notes": ["Wavevectors q are in the reciprocal axes of the conventional cell.", "The values leave out spin–orbit coupling.", "The remaining notes are on the crystal's structure and ground state.", "r²SCAN+U can choose the wrong magnetic order, or give one to a crystal that really has none.", "With a U, an order of the d orbitals can distort a crystal far more than it really does."], "caution": "Some of these results are doubtful; see the notes after them.", "values": {"conductivity_W_per_m_K": null}, "structure": {"cell": {"a": 9.666, "b": 5.528, "c": 5.58, "beta": 124.83}, "sites": [["Sr", "4i", 0.2509, 0, 0.7535], ["Cr", "2a", 0, 0, 0], ["Sn", "2d", 0, 0.5, 0.5], ["O", "4i", 0.2466, 0, 0.298], ["O", "8j", 0.0268, 0.241, 0.7879]], "relaxed_in": "r²SCAN+U (U = 1 eV on Cr)", "starting_structure": "a calculated one from the Alexandria database"}, "ground_state": {"method": "r²SCAN+U", "program": "our DFT code", "energy_above_hull_meV_per_atom": 51, "magnetic_order": "ferromagnetic"}, "notes_on_the_results": {"notes": ["No conductivity was calculated, since the Boltzmann equation needs every phonon to be real.", "There are imaginary modes at 1 of the 6 wavevectors that were calculated. The lowest calculated mode is 25i cm⁻¹ at the zone-boundary point q = (1, 0, 0). It has 64% of its kinetic energy on O and 36% on Sr. O moves furthest. So the crystal would distort at 0 K, unless zero-point motion prevents it. Heat can make such a structure stable, which harmonic phonons can't show.", "Its d or f orbitals are ordered, and how its modes split depends on which of their states the search found.", "The remaining notes are on the crystal's structure and ground state.", "The crystal's relaxation began in space group Fm-3m with 10 atoms in the primitive cell, and didn't keep that symmetry.", "In our tests on oxides of tetravalent or pentavalent Cr, so narrow a gap in r²SCAN with a U was typically a quarter of HSE06's. So it may be several times too narrow, though the only one that we could set against measurement was too wide."]}, "run_times": {"this_property": ["Our DFT code, r²SCAN+U single point, 85 runs (spin-polarised): from 34 s (20 atoms, 240 k-points) to 4.6 min (40 atoms, 120 k-points) on 16 vCPUs, summing to 4.0 h.", "Our DFT code, PBEsol+U single point, 14 runs (20 atoms, spin-polarised): from 14 s (24 k-points, light settings) to 41 s (32 k-points) on 4 vCPUs (AMD EPYC), summing to 5.3 min.", "Our DFT code, PBEsol+U single point, 2 runs (spin-polarised): 17 s (10 atoms, 7×7×7 k-mesh) and 34 s (20 atoms, 192 k-points) on 16 vCPUs (AMD EPYC).", "Our DFT code, PBEsol+U search for the lowest filling of the orbitals, 3 runs (20 atoms, spin-polarised, light settings): from 14 s (12 k-points) to 2.9 min (15 k-points) on 4 vCPUs (AMD EPYC), summing to 6.0 min.", "Our DFT code, PBEsol+U relaxation, 4 runs (20 atoms, spin-polarised): from 22 s (96 k-points, 2 steps) to 69 s (96 k-points, 8 steps) on 16 vCPUs (AMD EPYC), summing to 2.7 min.", "Our DFT code, PBEsol+U single point with band energies, 2 runs (10 atoms, 7×7×7 k-mesh, spin-polarised): 20 s (bands at 37 k-points) and 23 s (bands at 507 k-points) on 16 vCPUs (AMD EPYC).", "Our DFT code, PBEsol+U DFPT permittivity and Born charges with their ground state (10 atoms, 7×7×7 k-mesh, further k-points of its own for the field's response, spin-polarised): 4.4 min on 16 vCPUs (AMD EPYC).", "phonopy, phonon spectrum and thermal properties from given force constants (10 atoms): 6 s on 4 vCPUs (AMD EPYC).", "phonopy, phonon density of states from given force constants (10 atoms): 3 s on 4 vCPUs (AMD EPYC).", "Together these used 68 vCPU-hours."]}}